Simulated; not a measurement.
{"material": "amorphous Mg₀.₆Lu₀.₄O₁.₀₃N₀.₁₁ on Ge", "family": "amorphous insulators on silicon, germanium and other cubic channels", "design": {"channel": "Ge", "host": "Mg", "guest": "Lu", "share": 0.4, "nitrogen": 0.1}, "what": "one periodic stack of amorphous Mg₀.₆Lu₀.₄O₁.₀₃N₀.₁₁ and Ge(001), with two interfaces", "formula": "Lu27Mg40Ge88N9O83", "method": "A stack is periodic, with two abrupt interfaces on Ge(001), and has no native oxide, interlayer, hydrogen or fixed charge. The insulator has just enough extra anions to take the electrons of the faces' cut bonds. The insulator was melted and quenched between the faces by the learned potential PET-MAD, with every mass set to 25 u, under restraints that keep the channel whole, its back bonds free of anions, the anions apart and the film unpolarised. Then r²SCAN relaxed it for up to about eight steps at one k-point, with the channel's inner planes held, and lined up the two sides by the potentials at their atoms. The insulator's edges are medians over 6 cells of the glass alone, which PET-MAD quenched and r²SCAN relaxed. They are from PBE0 with 1/ε∞ of exact exchange, in one snapshot of PET-MAD's zero-point and 300 K vibrations. The channel's edges are HSE06's at r²SCAN's lattice, with the valence edge raised as spin–orbit coupling raises r²SCAN's. The code is our DFT code, but for the channel's lattice and spin–orbit shift and the glass's ε∞, which are VASP's.", "check_against_measurements": {"summary": "This method failed its check, against internal photoemission from one group on 12 channels and photoemission from seven groups on silicon. Between channels, a change in the insulator's conduction edge over the channel's valence edge was 0.68 eV off (root mean square), where 0.5 was allowed and predicting no change gives 0.70. A change of insulator was 0.69 eV off for electrons, against 0.64, and 0.87 for holes, against 0.92. Without silica, both were about twice as far off as predicting no change. Against internal photoemission, the conduction edges of insulators other than silica lay 0.5 eV too low on silicon, on average, and 0.5 eV too high on germanium. Barriers for holes were 0.7 eV too high on average, and Al₂O₃'s and HfO₂'s on silicon 0.9 to 2.3 eV too high. Nine of the alloy channels weren't compared, SiGe among them. The channel's gap, which the barrier for electrons subtracts, is unchecked, as are the density, the permittivity and the bonds.", "properties": {}}, "caveats": ["The potential feels no long-range field, and it sets where the ions near the interface end up, and so the interface's dipole. Melting eight pairs again in r²SCAN moved their mean barriers by up to 0.7 eV, and the standard errors leave that out.", "A stack has a gap if r²SCAN gives it over 0.3 eV at its one k-point. The others are averaged in, and the mean is unsound if they are the majority.", "By our own rule, a cell is partly crystallised if its cations' strongest Bragg peak is over half a perfect crystal's. Glassy ones have 0.15 to 0.4 of it, and some lie between.", "The hybrid's gaps of these glasses can miss those of real films by about 2 eV either way. Silica's is 9.9 eV against a measured 8.9 (Afanas'ev and Stesmans, 2000)."], "this_stack": {"electron_barrier_ev": 2.361, "hole_barrier_ev": 1.578, "r2scan_gap_at_one_k_point_ev": 0.024}, "mean_of_all_stacks": {"electron_barrier_ev": 2.326, "hole_barrier_ev": 1.612, "percent_with_a_gap": 50.0}, "partly_crystallised": false, "strongest_bragg_peak_of_the_cations": 0.206, "mean_atom_of_the_channel_faces": {"bonds_to_insulator_anions": 1.75, "bonds_to_insulator_cations": 0.125, "bonds_along_the_face": 0.25, "share_with_under_four_bonds": 0.0}, "largest_force_left_ev_angstrom": 0.152, "quench_ps": 13.8, "structure_from_learned_potential": {"lattice_angstrom": [[11.361, 0.0, 0.0], [0.0, 11.361, 0.0], [0.0, 0.0, 32.48]], "sites_fractional": [["Ge", 0.9604, 0.9653, 0.4393], ["Ge", 0.2873, 0.2673, 0.4332], ["Ge", 0.0088, 0.4749, 0.4455], ["Ge", 0.2602, 0.7662, 0.4413], ["Ge", 0.4665, 0.9651, 0.4386], ["Ge", 0.7722, 0.2552, 0.4416], ["Ge", 0.4401, 0.4426, 0.435], ["Ge", 0.7658, 0.7558, 0.4312], ["Ge", 0.1311, 0.3685, 0.3939], ["Ge", 0.3757, 0.1126, 0.3912], ["Ge", 0.1179, 0.8732, 0.3964], ["Ge", 0.3658, 0.6181, 0.3955], ["Ge", 0.6207, 0.3682, 0.3987], ["Ge", 0.8711, 0.1145, 0.3937], ["Ge", 0.6188, 0.8704, 0.393], ["Ge", 0.8885, 0.6112, 0.3964], ["Ge", 0.9983, 0.2459, 0.3514], ["Ge", 0.2422, 0.9955, 0.35], ["Ge", 0.0009, 0.7447, 0.3512], ["Ge", 0.2452, 0.4991, 0.3494], ["Ge", 0.503, 0.2449, 0.3506], ["Ge", 0.7426, 0.9977, 0.3498], ["Ge", 0.4949, 0.7431, 0.3509], ["Ge", 0.7486, 0.4962, 0.353], ["Ge", 0.125, 0.125, 0.3061], ["Ge", 0.375, 0.375, 0.3061], ["Ge", 0.125, 0.625, 0.3061], ["Ge", 0.375, 0.875, 0.3061], ["Ge", 0.625, 0.125, 0.3061], ["Ge", 0.875, 0.375, 0.3061], ["Ge", 0.625, 0.625, 0.3061], ["Ge", 0.875, 0.875, 0.3061], ["Ge", 0.0, 0.0, 0.2623], ["Ge", 0.25, 0.25, 0.2623], ["Ge", 0.0, 0.5, 0.2623], ["Ge", 0.25, 0.75, 0.2623], ["Ge", 0.5, 0.0, 0.2623], ["Ge", 0.75, 0.25, 0.2623], ["Ge", 0.5, 0.5, 0.2623], ["Ge", 0.75, 0.75, 0.2623], ["Ge", 0.125, 0.375, 0.2186], ["Ge", 0.375, 0.125, 0.2186], ["Ge", 0.125, 0.875, 0.2186], ["Ge", 0.375, 0.625, 0.2186], ["Ge", 0.625, 0.375, 0.2186], ["Ge", 0.875, 0.125, 0.2186], ["Ge", 0.625, 0.875, 0.2186], ["Ge", 0.875, 0.625, 0.2186], ["Ge", 0.0, 0.25, 0.1749], ["Ge", 0.25, 0.0, 0.1749], ["Ge", 0.0, 0.75, 0.1749], ["Ge", 0.25, 0.5, 0.1749], ["Ge", 0.5, 0.25, 0.1749], ["Ge", 0.75, 0.0, 0.1749], ["Ge", 0.5, 0.75, 0.1749], ["Ge", 0.75, 0.5, 0.1749], ["Ge", 0.125, 0.125, 0.1312], ["Ge", 0.375, 0.375, 0.1312], ["Ge", 0.125, 0.625, 0.1312], ["Ge", 0.375, 0.875, 0.1312], ["Ge", 0.625, 0.125, 0.1312], ["Ge", 0.875, 0.375, 0.1312], ["Ge", 0.625, 0.625, 0.1312], ["Ge", 0.875, 0.875, 0.1312], ["Ge", 0.9907, 0.0041, 0.0888], ["Ge", 0.2481, 0.2571, 0.0866], ["Ge", 0.9974, 0.5003, 0.0843], ["Ge", 0.2562, 0.7496, 0.0884], ["Ge", 0.4998, 0.9981, 0.0845], ["Ge", 0.7506, 0.2531, 0.0856], ["Ge", 0.4995, 0.5015, 0.0856], ["Ge", 0.7498, 0.7557, 0.0844], ["Ge", 0.1266, 0.3764, 0.0384], ["Ge", 0.3733, 0.134, 0.0436], ["Ge", 0.1281, 0.8828, 0.0517], ["Ge", 0.3813, 0.6338, 0.0414], ["Ge", 0.6249, 0.3773, 0.0409], ["Ge", 0.8773, 0.1297, 0.0409], ["Ge", 0.633, 0.8846, 0.0367], ["Ge", 0.8768, 0.632, 0.0399], ["Ge", 0.0443, 0.2054, 0.9977], ["Ge", 0.2147, 0.0322, 0.0068], ["Ge", 0.0298, 0.7512, 0.0043], ["Ge", 0.2357, 0.5329, 0.9967], ["Ge", 0.5039, 0.2462, 0.9966], ["Ge", 0.7217, 0.0531, 0.992], ["Ge", 0.5308, 0.7295, 0.9946], ["Ge", 0.7408, 0.5132, 0.9958], ["Lu", 0.7424, 0.8257, 0.5188], ["O", 0.4367, 0.2897, 0.9501], ["Mg", 0.1211, 0.6086, 0.5328], ["O", 0.8236, 0.4964, 0.6305], ["O", 0.9785, 0.2471, 0.95], ["Lu", 0.9964, 0.872, 0.8494], ["Mg", 0.6907, 0.7857, 0.6545], ["O", 0.6189, 0.654, 0.6244], ["N", 0.8518, 0.8644, 0.4606], ["Lu", 0.726, 0.3228, 0.6371], ["Mg", 0.536, 0.7845, 0.7507], ["Lu", 0.5157, 0.2324, 0.7987], ["Lu", 0.7123, 0.6396, 0.9108], ["O", 0.5555, 0.5294, 0.8934], ["Lu", 0.5218, 0.9091, 0.8373], ["O", 0.4071, 0.8624, 0.7862], ["O", 0.0495, 0.9039, 0.64], ["O", 0.6739, 0.8354, 0.7867], ["Mg", 0.934, 0.3939, 0.9186], ["O", 0.5886, 0.1662, 0.6422], ["Mg", 0.3388, 0.555, 0.7993], ["O", 0.8767, 0.4405, 0.7283], ["O", 0.4973, 0.0513, 0.4819], ["O", 0.8228, 0.2094, 0.7771], ["O", 0.817, 0.722, 0.5652], ["O", 0.4848, 0.9175, 0.7129], ["Lu", 0.2175, 0.0999, 0.6758], ["O", 0.8088, 0.9762, 0.5514], ["Mg", 0.7846, 0.5516, 0.6885], ["Lu", 0.9146, 0.0224, 0.6751], ["Mg", 0.1598, 0.46, 0.8479], ["Mg", 0.7324, 0.575, 0.5842], ["O", 0.3414, 0.3111, 0.5611], ["Mg", 0.1606, 0.6202, 0.9135], ["Mg", 0.4646, 0.2315, 0.6018], ["O", 0.4173, 0.3666, 0.7509], ["Mg", 0.9312, 0.0793, 0.5301], ["O", 0.5653, 0.3855, 0.5953], ["O", 0.7364, 0.7849, 0.9486], ["Mg", 0.3793, 0.0149, 0.7523], ["Lu", 0.2999, 0.5719, 0.704], ["Mg", 0.2546, 0.8167, 0.7651], ["Lu", 0.9402, 0.2669, 0.8201], ["O", 0.0601, 0.3908, 0.6268], ["O", 0.9732, 0.9921, 0.8972], ["Mg", 0.1226, 0.9273, 0.9253], ["O", 0.5205, 0.0072, 0.9005], ["O", 0.2588, 0.9402, 0.9667], ["Mg", 0.4534, 0.6793, 0.8877], ["O", 0.3518, 0.7815, 0.5704], ["Lu", 0.0426, 0.5455, 0.7508], ["Mg", 0.6173, 0.8824, 0.923], ["Mg", 0.6328, 0.5522, 0.5022], ["O", 0.3379, 0.2517, 0.6452], ["Lu", 0.3892, 0.4138, 0.8994], ["N", 0.6195, 0.4203, 0.6896], ["O", 0.8704, 0.7512, 0.8732], ["O", 0.0191, 0.0525, 0.4779], ["O", 0.8134, 0.2519, 0.5823], ["Mg", 0.245, 0.779, 0.8508], ["O", 0.9788, 0.8993, 0.7225], ["O", 0.4707, 0.489, 0.488], ["O", 0.9986, 0.6325, 0.6851], ["Mg", 0.3986, 0.871, 0.6631], ["O", 0.8004, 0.4854, 0.9456], ["O", 0.0017, 0.8521, 0.9658], ["Lu", 0.1033, 0.7907, 0.6888], ["Lu", 0.4759, 0.2726, 0.6948], ["Lu", 0.2164, 0.9217, 0.5852], ["O", 0.1, 0.1745, 0.811], ["Mg", 0.8096, 0.5037, 0.786], ["Mg", 0.5367, 0.5111, 0.6407], ["O", 0.4815, 0.7804, 0.9467], ["O", 0.1213, 0.7787, 0.8913], ["O", 0.7639, 0.9758, 0.7178], ["O", 0.0548, 0.9622, 0.5552], ["O", 0.4408, 0.617, 0.7497], ["Lu", 0.9001, 0.3552, 0.5208], ["N", 0.2613, 0.2238, 0.4838], ["O", 0.7642, 0.5596, 0.8468], ["O", 0.6188, 0.7706, 0.871], ["Mg", 0.7447, 0.2969, 0.7319], ["Lu", 0.6127, 0.0289, 0.6877], ["O", 0.5928, 0.0695, 0.813], ["O", 0.8325, 0.2246, 0.6808], ["Lu", 0.9333, 0.8585, 0.59], ["O", 0.0364, 0.5121, 0.89], ["N", 0.3869, 0.8408, 0.4663], ["Mg", 0.4, 0.1688, 0.5202], ["N", 0.3004, 0.5909, 0.8593], ["Mg", 0.4335, 0.9351, 0.5225], ["Mg", 0.888, 0.1343, 0.9138], ["Lu", 0.071, 0.0135, 0.7678], ["Mg", 0.3675, 0.9389, 0.918], ["O", 0.9673, 0.4484, 0.8091], ["O", 0.2823, 0.5443, 0.5546], ["O", 0.3553, 0.5159, 0.6404], ["O", 0.7963, 0.9319, 0.6339], ["O", 0.8449, 0.2829, 0.8779], ["N", 0.0492, 0.475, 0.4992], ["Mg", 0.9895, 0.2423, 0.5995], ["Mg", 0.9346, 0.5923, 0.8496], ["N", 0.0419, 0.2316, 0.5408], ["Lu", 0.379, 0.6694, 0.5158], ["Lu", 0.6642, 0.4008, 0.8598], ["O", 0.2194, 0.946, 0.7257], ["Mg", 0.5304, 0.7595, 0.5876], ["O", 0.5501, 0.1573, 0.5561], ["Mg", 0.1537, 0.0962, 0.5141], ["O", 0.5359, 0.6182, 0.5477], ["Lu", 0.653, 0.019, 0.5879], ["O", 0.91, 0.9747, 0.8029], ["O", 0.1843, 0.6772, 0.7414], ["O", 0.6555, 0.4073, 0.7894], ["Mg", 0.8268, 0.8, 0.7434], ["Mg", 0.1754, 0.34, 0.5195], ["O", 0.2378, 0.329, 0.874], ["Lu", 0.2372, 0.2843, 0.7592], ["O", 0.0909, 0.6685, 0.5911], ["O", 0.0453, 0.1558, 0.648], ["O", 0.56, 0.895, 0.6336], ["Mg", 0.67, 0.2855, 0.547], ["O", 0.6867, 0.6899, 0.4732], ["O", 0.2845, 0.7319, 0.6638], ["O", 0.2053, 0.6932, 0.4864], ["O", 0.5994, 0.1742, 0.7327], ["O", 0.5816, 0.8815, 0.5474], ["O", 0.1478, 0.8714, 0.8079], ["Mg", 0.5355, 0.1731, 0.9122], ["O", 0.1248, 0.6419, 0.9799], ["O", 0.6157, 0.6004, 0.9788], ["Mg", 0.7473, 0.7345, 0.8285], ["Mg", 0.993, 0.5567, 0.6295], ["O", 0.0943, 0.1792, 0.7273], ["O", 0.722, 0.7071, 0.7069], ["O", 0.283, 0.5154, 0.9461], ["O", 0.7374, 0.4552, 0.5347], ["O", 0.3867, 0.8299, 0.873], ["O", 0.3039, 0.987, 0.6356], ["O", 0.2339, 0.022, 0.892], ["O", 0.3463, 0.1481, 0.7975], ["O", 0.7649, 0.2236, 0.4952], ["Lu", 0.2469, 0.3805, 0.6141], ["Lu", 0.0066, 0.3114, 0.6893], ["Mg", 0.8709, 0.8708, 0.9292], ["O", 0.1621, 0.4248, 0.7093], ["Mg", 0.5516, 0.4799, 0.7456], ["Mg", 0.2695, 0.6543, 0.607], ["O", 0.7807, 0.0192, 0.9428], ["O", 0.883, 0.3696, 0.4514], ["O", 0.3011, 0.0302, 0.5411], ["O", 0.1997, 0.4571, 0.7882], ["Lu", 0.2444, 0.1585, 0.8529], ["N", 0.6145, 0.1547, 0.9732], ["Lu", 0.7467, 0.0373, 0.7797], ["N", 0.5128, 0.2878, 0.8632], ["O", 0.3447, 0.1565, 0.7184], ["O", 0.8904, 0.6667, 0.7838], ["Mg", 0.4452, 0.4535, 0.5537]]}, "structure_after_r2scan": {"lattice_angstrom": [[11.361, 0.0, 0.0], [0.0, 11.361, 0.0], [0.0, 0.0, 32.48]], "sites_fractional": [["Ge", 0.959, 0.9685, 0.4405], ["Ge", 0.2897, 0.275, 0.4365], ["Ge", 0.0083, 0.4767, 0.4465], ["Ge", 0.2582, 0.7688, 0.4407], ["Ge", 0.4618, 0.9709, 0.4413], ["Ge", 0.7745, 0.2591, 0.443], ["Ge", 0.4399, 0.4475, 0.4354], ["Ge", 0.7668, 0.7586, 0.4325], ["Ge", 0.1301, 0.3693, 0.3935], ["Ge", 0.3725, 0.1175, 0.3917], ["Ge", 0.1162, 0.8761, 0.3964], ["Ge", 0.3658, 0.6212, 0.3953], ["Ge", 0.621, 0.3706, 0.3996], ["Ge", 0.8698, 0.1178, 0.3941], ["Ge", 0.6169, 0.8745, 0.3937], ["Ge", 0.8881, 0.6131, 0.3956], ["Ge", 0.9978, 0.2461, 0.3516], ["Ge", 0.2431, 0.9966, 0.3505], ["Ge", 0.001, 0.7463, 0.3511], ["Ge", 0.2463, 0.4998, 0.3495], ["Ge", 0.5034, 0.2461, 0.3512], ["Ge", 0.743, 0.9984, 0.3502], ["Ge", 0.4954, 0.745, 0.3512], ["Ge", 0.7489, 0.4957, 0.3532], ["Ge", 0.125, 0.125, 0.3061], ["Ge", 0.375, 0.375, 0.3061], ["Ge", 0.125, 0.625, 0.3061], ["Ge", 0.375, 0.875, 0.3061], ["Ge", 0.625, 0.125, 0.3061], ["Ge", 0.875, 0.375, 0.3061], ["Ge", 0.625, 0.625, 0.3061], ["Ge", 0.875, 0.875, 0.3061], ["Ge", 0.0, 0.0, 0.2623], ["Ge", 0.25, 0.25, 0.2623], ["Ge", 0.0, 0.5, 0.2623], ["Ge", 0.25, 0.75, 0.2623], ["Ge", 0.5, 0.0, 0.2623], ["Ge", 0.75, 0.25, 0.2623], ["Ge", 0.5, 0.5, 0.2623], ["Ge", 0.75, 0.75, 0.2623], ["Ge", 0.125, 0.375, 0.2186], ["Ge", 0.375, 0.125, 0.2186], ["Ge", 0.125, 0.875, 0.2186], ["Ge", 0.375, 0.625, 0.2186], ["Ge", 0.625, 0.375, 0.2186], ["Ge", 0.875, 0.125, 0.2186], ["Ge", 0.625, 0.875, 0.2186], ["Ge", 0.875, 0.625, 0.2186], ["Ge", 0.0, 0.25, 0.1749], ["Ge", 0.25, 0.0, 0.1749], ["Ge", 0.0, 0.75, 0.1749], ["Ge", 0.25, 0.5, 0.1749], ["Ge", 0.5, 0.25, 0.1749], ["Ge", 0.75, 0.0, 0.1749], ["Ge", 0.5, 0.75, 0.1749], ["Ge", 0.75, 0.5, 0.1749], ["Ge", 0.125, 0.125, 0.1312], ["Ge", 0.375, 0.375, 0.1312], ["Ge", 0.125, 0.625, 0.1312], ["Ge", 0.375, 0.875, 0.1312], ["Ge", 0.625, 0.125, 0.1312], ["Ge", 0.875, 0.375, 0.1312], ["Ge", 0.625, 0.625, 0.1312], ["Ge", 0.875, 0.875, 0.1312], ["Ge", 0.9915, 0.0028, 0.0895], ["Ge", 0.2492, 0.2558, 0.0872], ["Ge", 0.999, 0.4986, 0.085], ["Ge", 0.2574, 0.7487, 0.0892], ["Ge", 0.5017, 0.9975, 0.0852], ["Ge", 0.7508, 0.2516, 0.0862], ["Ge", 0.4996, 0.5018, 0.0863], ["Ge", 0.7499, 0.7553, 0.0855], ["Ge", 0.1271, 0.3742, 0.039], ["Ge", 0.3739, 0.1304, 0.0447], ["Ge", 0.1297, 0.882, 0.0528], ["Ge", 0.3825, 0.6339, 0.0417], ["Ge", 0.6254, 0.3766, 0.0422], ["Ge", 0.8797, 0.1293, 0.0417], ["Ge", 0.6344, 0.8837, 0.0374], ["Ge", 0.8771, 0.6318, 0.0418], ["Ge", 0.0471, 0.2032, 0.9988], ["Ge", 0.2168, 0.0283, 0.0076], ["Ge", 0.0288, 0.7512, 0.0065], ["Ge", 0.2376, 0.5301, 0.9985], ["Ge", 0.5046, 0.2449, 0.9987], ["Ge", 0.7249, 0.0515, 0.9932], ["Ge", 0.5332, 0.7297, 0.9957], ["Ge", 0.7418, 0.5137, 0.9985], ["Lu", 0.7337, 0.8322, 0.5199], ["O", 0.4384, 0.2898, 0.9522], ["Mg", 0.1194, 0.6166, 0.5323], ["O", 0.823, 0.5044, 0.6315], ["O", 0.9819, 0.245, 0.9512], ["Lu", 0.0004, 0.8718, 0.85], ["Mg", 0.6886, 0.7876, 0.6546], ["O", 0.6122, 0.6585, 0.6253], ["N", 0.8507, 0.8676, 0.4614], ["Lu", 0.7295, 0.3289, 0.6404], ["Mg", 0.539, 0.7886, 0.7517], ["Lu", 0.5208, 0.2309, 0.8021], ["Lu", 0.7189, 0.6401, 0.9129], ["O", 0.5639, 0.5293, 0.896], ["Lu", 0.5258, 0.9089, 0.8384], ["O", 0.4118, 0.8643, 0.7871], ["O", 0.0474, 0.906, 0.6393], ["O", 0.6761, 0.8377, 0.7885], ["Mg", 0.9371, 0.394, 0.921], ["O", 0.5917, 0.1721, 0.645], ["Mg", 0.3563, 0.5279, 0.7961], ["O", 0.887, 0.4445, 0.7302], ["O", 0.4867, 0.0571, 0.4846], ["O", 0.8295, 0.2144, 0.7799], ["O", 0.8077, 0.7315, 0.5668], ["O", 0.491, 0.9214, 0.7135], ["Lu", 0.2232, 0.1044, 0.6786], ["O", 0.8023, 0.983, 0.5515], ["Mg", 0.8184, 0.5699, 0.6902], ["Lu", 0.9186, 0.0281, 0.6765], ["Mg", 0.1658, 0.4633, 0.8499], ["Mg", 0.7272, 0.5804, 0.5858], ["O", 0.3374, 0.3181, 0.566], ["Mg", 0.15, 0.6227, 0.9202], ["Mg", 0.4687, 0.2403, 0.6057], ["O", 0.4228, 0.3742, 0.7594], ["Mg", 0.9225, 0.0897, 0.5302], ["O", 0.5679, 0.3927, 0.5973], ["O", 0.739, 0.7854, 0.9516], ["Mg", 0.3846, 0.0157, 0.754], ["Lu", 0.3042, 0.58, 0.7029], ["Mg", 0.259, 0.8168, 0.7657], ["Lu", 0.9476, 0.2717, 0.8222], ["O", 0.0582, 0.3952, 0.6279], ["O", 0.9776, 0.9917, 0.8984], ["Mg", 0.1255, 0.9241, 0.9264], ["O", 0.5198, 0.0047, 0.9023], ["O", 0.2598, 0.9309, 0.9689], ["Mg", 0.4652, 0.6768, 0.8868], ["O", 0.3466, 0.7889, 0.5685], ["Lu", 0.0519, 0.545, 0.7532], ["Mg", 0.6211, 0.8835, 0.9251], ["Mg", 0.63, 0.5568, 0.5031], ["O", 0.344, 0.2532, 0.6501], ["Lu", 0.3967, 0.416, 0.9013], ["N", 0.6183, 0.4175, 0.6917], ["O", 0.8742, 0.7538, 0.8762], ["O", 0.0143, 0.0603, 0.4782], ["O", 0.8141, 0.2593, 0.5836], ["Mg", 0.2494, 0.7663, 0.8506], ["O", 0.9861, 0.9045, 0.7227], ["O", 0.4691, 0.495, 0.4875], ["O", 0.994, 0.6345, 0.6845], ["Mg", 0.4004, 0.8766, 0.664], ["O", 0.8052, 0.4857, 0.9489], ["O", 0.0048, 0.8464, 0.966], ["Lu", 0.1017, 0.7915, 0.6883], ["Lu", 0.4822, 0.2726, 0.6994], ["Lu", 0.2078, 0.9256, 0.588], ["O", 0.1078, 0.1772, 0.8128], ["Mg", 0.8168, 0.5091, 0.7879], ["Mg", 0.5406, 0.5144, 0.6442], ["O", 0.4839, 0.7807, 0.9479], ["O", 0.1271, 0.7738, 0.8919], ["O", 0.7727, 0.9817, 0.7204], ["O", 0.0482, 0.9734, 0.556], ["O", 0.4466, 0.6195, 0.7475], ["Lu", 0.898, 0.3619, 0.5226], ["N", 0.2599, 0.2322, 0.4867], ["O", 0.7708, 0.5617, 0.8498], ["O", 0.624, 0.7716, 0.873], ["Mg", 0.7516, 0.3029, 0.7348], ["Lu", 0.6225, 0.0306, 0.6888], ["O", 0.6018, 0.0705, 0.8177], ["O", 0.8383, 0.2299, 0.6828], ["Lu", 0.9252, 0.8697, 0.5903], ["O", 0.0405, 0.5121, 0.8928], ["N", 0.3814, 0.8465, 0.4661], ["Mg", 0.3953, 0.1748, 0.5251], ["N", 0.3195, 0.5828, 0.8561], ["Mg", 0.4209, 0.9365, 0.5253], ["Mg", 0.8908, 0.1338, 0.9149], ["Lu", 0.0761, 0.0139, 0.7689], ["Mg", 0.3696, 0.9299, 0.92], ["O", 0.9729, 0.4536, 0.8118], ["O", 0.2793, 0.5504, 0.5525], ["O", 0.3575, 0.5216, 0.639], ["O", 0.7924, 0.9459, 0.6355], ["O", 0.8496, 0.2851, 0.8798], ["N", 0.0479, 0.4804, 0.4997], ["Mg", 0.9905, 0.246, 0.6008], ["Mg", 0.9405, 0.5949, 0.8522], ["N", 0.0401, 0.2393, 0.5415], ["Lu", 0.3774, 0.6721, 0.5149], ["Lu", 0.6733, 0.4015, 0.8613], ["O", 0.2256, 0.9497, 0.7273], ["Mg", 0.5254, 0.7648, 0.5882], ["O", 0.5476, 0.1663, 0.5585], ["Mg", 0.1475, 0.102, 0.5165], ["O", 0.5328, 0.6243, 0.548], ["Lu", 0.648, 0.0248, 0.5892], ["O", 0.9148, 0.9732, 0.8033], ["O", 0.185, 0.6804, 0.7401], ["O", 0.6658, 0.4127, 0.7908], ["Mg", 0.8314, 0.8086, 0.7455], ["Mg", 0.1793, 0.3502, 0.5245], ["O", 0.2444, 0.3318, 0.8758], ["Lu", 0.2393, 0.2809, 0.763], ["O", 0.0893, 0.6715, 0.5905], ["O", 0.0535, 0.1606, 0.6491], ["O", 0.5591, 0.8989, 0.6336], ["Mg", 0.668, 0.2946, 0.5501], ["O", 0.685, 0.6937, 0.4736], ["O", 0.283, 0.7379, 0.6623], ["O", 0.202, 0.6964, 0.485], ["O", 0.6052, 0.1724, 0.7366], ["O", 0.5743, 0.8883, 0.5479], ["O", 0.1524, 0.8689, 0.8089], ["Mg", 0.5381, 0.1706, 0.914], ["O", 0.1218, 0.6375, 0.9835], ["O", 0.6173, 0.6, 0.9813], ["Mg", 0.753, 0.737, 0.8298], ["Mg", 0.9937, 0.5605, 0.628], ["O", 0.0972, 0.1828, 0.7294], ["O", 0.7347, 0.7161, 0.7063], ["O", 0.2816, 0.5185, 0.9471], ["O", 0.7349, 0.4608, 0.5354], ["O", 0.3885, 0.8236, 0.8736], ["O", 0.3025, 0.9909, 0.6371], ["O", 0.2389, 0.0221, 0.8957], ["O", 0.3534, 0.1463, 0.8018], ["O", 0.7682, 0.2269, 0.4965], ["Lu", 0.2467, 0.3798, 0.6211], ["Lu", 0.0122, 0.315, 0.6908], ["Mg", 0.873, 0.87, 0.93], ["O", 0.1715, 0.4294, 0.7086], ["Mg", 0.5607, 0.4836, 0.7467], ["Mg", 0.2669, 0.658, 0.6056], ["O", 0.7818, 0.0192, 0.9433], ["O", 0.8827, 0.3743, 0.4517], ["O", 0.2932, 0.0374, 0.5438], ["O", 0.1989, 0.4559, 0.7896], ["Lu", 0.2492, 0.1585, 0.8561], ["N", 0.6149, 0.1522, 0.9756], ["Lu", 0.7516, 0.0429, 0.7816], ["N", 0.5206, 0.2905, 0.8662], ["O", 0.3466, 0.1622, 0.7234], ["O", 0.8949, 0.6732, 0.7865], ["Mg", 0.4407, 0.4629, 0.5592]]}, "definitions": "The barrier for holes is the channel's valence edge less the insulator's, and that for electrons is the insulator's conduction edge less the channel's. By our own rule, the glass's valence edge passes over one filled level for every 20 anions, which in oxides usually puts it 0.2 to 0.7 eV under the highest, and with nitrogen can put it further. Its conduction edge passes over up to as many empty levels that are spread over fewer than ten atoms.", "run_times": ["r²SCAN and HSE06 on the channel's crystal in our DFT code (8 atoms): 44 s on 16 vCPUs (Intel Xeon).", "melt, quench and vibrations of the glass with PET-MAD, 6 runs (118 atoms): 1,874 to 3,359 s each on 4 vCPUs (AMD EPYC, Intel Xeon).", "r²SCAN relaxation of the glass in our DFT code, 6 runs (118 atoms): 185 to 870 s each on 16 vCPUs (AMD EPYC, Intel Xeon).", "levels of the glass in our DFT code, once with HSE06 and twice with dielectric-dependent PBE0, 6 runs (118 atoms): 615 to 1,138 s each on 16 vCPUs (AMD EPYC, Intel Xeon).", "melt and quench of the insulator on the channel with PET-MAD, 10 runs (247 atoms): 731 to 3,007 s each on 16 vCPUs (AMD EPYC, Intel Xeon).", "r²SCAN relaxation of the stack in our DFT code, 10 runs (247 atoms): 397 to 1,429 s each on 16 vCPUs (AMD EPYC, Intel Xeon)."]}